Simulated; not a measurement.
{"material": "amorphous AlNbO₄ on monolayer WS₂", "family": "amorphous insulators on monolayer channels", "design": {"channel": "WS2", "host": "Al", "guest": "Nb", "share": 0.5, "nitrogen": 0}, "what": "one periodic stack of amorphous AlNbO₄ and monolayer WS₂, with two interfaces", "formula": "Al20Nb20W12H8O84S24", "method": "A stack is periodic, with one perfect trigonal prismatic sheet of 12 formula units between the two faces of a film of the insulator. The film was melted and quenched alone by the learned potential PET-MAD, with every mass set to 25 u, and four hydrogens on each face, which extra anions balance (two H₂O in an oxide). Restraints kept it within 21 Å, the anions apart, and each hydrogen on an anion near its face. That potential, with D3's dispersion, laid the sheet on the film and set the stack's height. Then r²SCAN+rVV10 relaxed its atoms for up to about eight steps at Γ, and r²SCAN at one other k-point lined up the sheet and the film's middle by the potentials at their atoms. The insulator's edges are medians over 6 cells of the glass alone, which PET-MAD quenched and r²SCAN relaxed. They are from PBE0 with 1/ε∞ of exact exchange, in one snapshot of PET-MAD's zero-point and 300 K vibrations. The sheet is cut from the 2H crystal, as r²SCAN+rVV10 relaxes that. Its edges are the free sheet's in HSE06, each moved as spin–orbit coupling moves r²SCAN's. The code is our DFT code, but for the crystal, the spin–orbit shifts and the glass's ε∞, which are VASP's.", "check_against_measurements": {"summary": "This method failed its check, against 20 barriers for holes by photoemission on MoS₂ and WS₂ of one or more layers. A change of insulator was 1.31 eV off (root mean square), where 0.5 was allowed and predicting no change gives 1.28. The values were 1.0 eV off, and the worst, one each of TiO₂ and ZnO, 2.5 eV. Three changes of channel on silica were 0.95 eV off, against 0.57. Six conduction edges by internal photoemission were from 0.4 eV too low to 1.4 eV too high. These figures are from before hydrogen was tethered to the anions in the melt. The channel's gap, which the barrier for electrons subtracts, is unchecked, as are the density, the permittivity and the bonds.", "properties": {}}, "caveats": ["The barriers rest on the dipoles of the film's faces, which the potential and the assumed amount of hydrogen set, and the standard errors leave that out. The potential feels no long-range field, and nothing keeps a film unpolarised. So a stack's barriers are for the film's middle, between faces whose own can differ by 2 eV. An insulator that is grown on a sheet may meet it quite differently, and its screening of the sheet's gap isn't included.", "A stack has a gap if r²SCAN gives it over 0.3 eV at its one k-point. The others are averaged in, and the mean is unsound if they are the majority.", "By our own rule, a cell is partly crystallised if its cations' strongest Bragg peak is over half a perfect crystal's. Glassy ones have 0.15 to 0.4 of it, and some lie between.", "The hybrid's gaps of these glasses can miss those of real films by about 2 eV either way. Silica's is 9.9 eV against a measured 8.9 (Afanas'ev and Stesmans, 2000).", "The quick quench leaves defects in some films, such as molecules of water, or silicon with under four anions."], "against_photoemission": "This very pair wasn't compared. In the check's Al₂O₃ on monolayer WS₂, the barrier for holes is 0.32 eV above one group's measured value. This design may miss by another amount.", "this_stack": {"electron_barrier_ev": 0.687, "hole_barrier_ev": 3.092, "r2scan_gap_at_one_k_point_ev": 1.714}, "mean_of_all_stacks": {"electron_barrier_ev": 0.404, "hole_barrier_ev": 3.374, "percent_with_a_gap": 100.0}, "partly_crystallised": false, "strongest_bragg_peak_of_the_cations": 0.234, "closest_pair_across_without_hydrogen": {"atoms": "S–O", "angstrom": 2.88}, "hydrogens_on_no_anion": 0, "oxygens_with_two_or_more_hydrogens": 0, "quench_ps": 14.1, "structure_from_learned_potential": {"lattice_angstrom": [[10.97, 0.0, 0.0], [-5.485, 9.5, 0.0], [0.0, 0.0, 26.772]], "sites_fractional": [["W", 0.1597, 0.6807, 0.0507], ["S", 0.8257, 0.3465, 0.9923], ["S", 0.8262, 0.3472, 0.109], ["W", 0.3265, 0.0135, 0.0501], ["S", 0.9932, 0.6799, 0.9919], ["S", 0.9934, 0.6816, 0.1089], ["W", 0.1595, 0.1815, 0.0499], ["S", 0.8248, 0.8468, 0.9921], ["S", 0.8267, 0.8469, 0.1091], ["W", 0.3265, 0.5138, 0.051], ["S", 0.9918, 0.1803, 0.9921], ["S", 0.9934, 0.1808, 0.1089], ["W", 0.493, 0.8467, 0.0509], ["S", 0.1603, 0.5141, 0.9924], ["S", 0.1596, 0.5142, 0.1091], ["W", 0.4931, 0.3475, 0.0511], ["S", 0.16, 0.0139, 0.9916], ["S", 0.1585, 0.0144, 0.1071], ["W", 0.6595, 0.6803, 0.0509], ["S", 0.3276, 0.3482, 0.9922], ["S", 0.3255, 0.3464, 0.1091], ["W", 0.8264, 0.0133, 0.051], ["S", 0.4929, 0.6805, 0.9927], ["S", 0.493, 0.6808, 0.1094], ["W", 0.6598, 0.1804, 0.0508], ["S", 0.3271, 0.8469, 0.9923], ["S", 0.3264, 0.848, 0.1089], ["W", 0.8268, 0.514, 0.0507], ["S", 0.4936, 0.1817, 0.9928], ["S", 0.4921, 0.1793, 0.109], ["W", 0.9917, 0.846, 0.05], ["S", 0.6596, 0.5137, 0.9924], ["S", 0.6605, 0.5142, 0.1093], ["W", 0.993, 0.3473, 0.0507], ["S", 0.66, 0.0134, 0.9931], ["S", 0.6591, 0.0138, 0.1093], ["O", 0.508, 0.6937, 0.8749], ["Al", 0.1374, 0.9346, 0.2564], ["Al", 0.8712, 0.2926, 0.6495], ["O", 0.8478, 0.2838, 0.2877], ["O", 0.122, 0.5076, 0.524], ["Nb", 0.5258, 0.5478, 0.3018], ["O", 0.1388, 0.3202, 0.7768], ["O", 0.0467, 0.439, 0.4097], ["O", 0.3985, 0.3376, 0.2772], ["O", 0.9269, 0.1799, 0.6221], ["Nb", 0.9809, 0.8552, 0.4081], ["O", 0.5029, 0.4677, 0.7196], ["O", 0.9473, 0.9613, 0.5683], ["O", 0.959, 0.6796, 0.5487], ["O", 0.3182, 0.0568, 0.8409], ["O", 0.1097, 0.2263, 0.5104], ["O", 0.2762, 0.1802, 0.7702], ["O", 0.4833, 0.8367, 0.7932], ["Nb", 0.2017, 0.9845, 0.7855], ["O", 0.6109, 0.4586, 0.3304], ["O", 0.814, 0.0075, 0.4913], ["O", 0.8151, 0.8407, 0.6607], ["Nb", 0.8593, 0.7158, 0.2808], ["O", 0.3757, 0.3493, 0.5565], ["Nb", 0.2088, 0.7992, 0.3512], ["O", 0.0309, 0.9506, 0.4687], ["Al", 0.0832, 0.9624, 0.6057], ["O", 0.3846, 0.7712, 0.6993], ["O", 0.4692, 0.158, 0.3783], ["Al", 0.9839, 0.045, 0.5092], ["O", 0.0792, 0.2775, 0.3293], ["Nb", 0.5363, 0.5537, 0.572], ["Al", 0.9365, 0.5101, 0.4123], ["O", 0.5254, 0.1298, 0.5516], ["O", 0.6117, 0.7341, 0.7234], ["O", 0.528, 0.0458, 0.9036], ["Al", 0.728, 0.4269, 0.7223], ["O", 0.6837, 0.9486, 0.6168], ["O", 0.3528, 0.5771, 0.7758], ["O", 0.2211, 0.8174, 0.799], ["O", 0.8024, 0.4095, 0.3707], ["Nb", 0.5446, 0.6964, 0.8127], ["O", 0.9877, 0.0056, 0.3743], ["O", 0.1437, 0.6867, 0.7094], ["O", 0.8484, 0.7502, 0.3463], ["O", 0.6911, 0.7197, 0.538], ["Al", 0.6249, 0.6119, 0.68], ["O", 0.3278, 0.5274, 0.3962], ["O", 0.6924, 0.1954, 0.6265], ["Al", 0.8713, 0.9981, 0.6233], ["O", 0.2747, 0.3155, 0.6872], ["O", 0.0281, 0.9375, 0.8359], ["Al", 0.9207, 0.7849, 0.6918], ["O", 0.5678, 0.2264, 0.2817], ["Al", 0.4969, 0.1303, 0.8556], ["O", 0.2796, 0.2147, 0.373], ["O", 0.8455, 0.3661, 0.7085], ["Al", 0.6331, 0.4718, 0.8233], ["O", 0.9805, 0.8596, 0.7522], ["O", 0.4573, 0.9714, 0.6404], ["O", 0.9479, 0.4531, 0.613], ["O", 0.0316, 0.694, 0.397], ["O", 0.2524, 0.9585, 0.2093], ["Nb", 0.383, 0.168, 0.5481], ["O", 0.3532, 0.1627, 0.479], ["Nb", 0.6441, 0.8484, 0.5031], ["O", 0.4033, 0.1901, 0.6275], ["O", 0.5383, 0.6677, 0.6303], ["Nb", 0.1671, 0.4599, 0.3579], ["Nb", 0.7465, 0.3719, 0.3059], ["O", 0.0926, 0.5317, 0.7867], ["O", 0.4678, 0.4601, 0.8151], ["O", 0.9553, 0.8691, 0.2391], ["Al", 0.4568, 0.7089, 0.3912], ["Al", 0.3235, 0.1219, 0.4169], ["Nb", 0.2532, 0.8369, 0.6675], ["O", 0.846, 0.186, 0.7894], ["O", 0.1519, 0.6057, 0.3268], ["O", 0.6657, 0.0055, 0.7176], ["Al", 0.1188, 0.1448, 0.3406], ["O", 0.3626, 0.7979, 0.3795], ["Nb", 0.5827, 0.8469, 0.6781], ["Nb", 0.269, 0.6979, 0.7656], ["O", 0.0646, 0.8271, 0.6481], ["Nb", 0.2197, 0.4015, 0.5401], ["O", 0.219, 0.7268, 0.6045], ["Nb", 0.3971, 0.1635, 0.3165], ["O", 0.6649, 0.652, 0.255], ["O", 0.5555, 0.6966, 0.3429], ["O", 0.2742, 0.9707, 0.7182], ["O", 0.5727, 0.3222, 0.8706], ["O", 0.783, 0.6033, 0.6988], ["O", 0.5918, 0.1253, 0.8022], ["O", 0.1843, 0.0904, 0.2902], ["O", 0.5587, 0.7789, 0.4438], ["Al", 0.5931, 0.0339, 0.5875], ["O", 0.219, 0.0021, 0.5644], ["O", 0.7257, 0.6635, 0.821], ["Nb", 0.9797, 0.3466, 0.7586], ["O", 0.7176, 0.4117, 0.7864], ["Al", 0.533, 0.1582, 0.6546], ["O", 0.067, 0.0725, 0.6488], ["O", 0.5734, 0.4696, 0.6301], ["O", 0.0323, 0.3244, 0.6931], ["Nb", 0.3239, 0.3723, 0.7607], ["O", 0.8105, 0.7123, 0.4467], ["O", 0.183, 0.3847, 0.6052], ["Al", 0.4427, 0.3319, 0.6696], ["Al", 0.1081, 0.2494, 0.6537], ["Al", 0.6719, 0.0145, 0.7845], ["O", 0.5654, 0.2822, 0.7003], ["O", 0.8599, 0.4955, 0.4711], ["O", 0.7373, 0.8976, 0.8061], ["O", 0.5431, 0.9098, 0.5372], ["O", 0.1959, 0.9425, 0.3976], ["O", 0.8387, 0.5337, 0.2657], ["O", 0.403, 0.5794, 0.534], ["Nb", 0.8037, 0.6072, 0.5025], ["Al", 0.8611, 0.8377, 0.8025], ["O", 0.3241, 0.5205, 0.2896], ["O", 0.3252, 0.9648, 0.3085], ["Nb", 0.0613, 0.5911, 0.5714], ["O", 0.0735, 0.7849, 0.2971], ["O", 0.6362, 0.4726, 0.5308], ["H", 0.3082, 0.3133, 0.2631], ["H", 0.3273, 0.6067, 0.2799], ["H", 0.232, 0.9817, 0.177], ["H", 0.9191, 0.2621, 0.2993], ["H", 0.4976, 0.9475, 0.9003], ["H", 0.652, 0.2244, 0.7912], ["H", 0.0492, 0.9701, 0.8698], ["H", 0.5308, 0.3342, 0.9006]]}, "structure_after_r2scan": {"lattice_angstrom": [[10.97, 0.0, 0.0], [-5.485, 9.5, 0.0], [0.0, 0.0, 26.772]], "sites_fractional": [["W", 0.1604, 0.6875, 0.0489], ["S", 0.8267, 0.3537, 0.9903], ["S", 0.8269, 0.3541, 0.1077], ["W", 0.3271, 0.0205, 0.0485], ["S", 0.9934, 0.6868, 0.9902], ["S", 0.9937, 0.6875, 0.1076], ["W", 0.1604, 0.1883, 0.0486], ["S", 0.8262, 0.854, 0.9904], ["S", 0.8272, 0.8534, 0.1079], ["W", 0.3271, 0.521, 0.0492], ["S", 0.9929, 0.1872, 0.9904], ["S", 0.9945, 0.1882, 0.1077], ["W", 0.4941, 0.8542, 0.0492], ["S", 0.1605, 0.5207, 0.9904], ["S", 0.1601, 0.521, 0.1076], ["W", 0.4934, 0.3542, 0.0493], ["S", 0.1597, 0.0206, 0.9899], ["S", 0.1594, 0.0211, 0.1064], ["W", 0.6602, 0.6875, 0.0493], ["S", 0.3276, 0.3551, 0.9902], ["S", 0.3266, 0.354, 0.1077], ["W", 0.8275, 0.0206, 0.0496], ["S", 0.4937, 0.6876, 0.9908], ["S", 0.4936, 0.6875, 0.108], ["W", 0.6605, 0.1872, 0.0491], ["S", 0.3273, 0.8535, 0.9902], ["S", 0.327, 0.854, 0.1073], ["W", 0.827, 0.5205, 0.049], ["S", 0.4941, 0.1885, 0.9906], ["S", 0.4931, 0.1868, 0.1076], ["W", 0.9928, 0.8532, 0.0487], ["S", 0.6601, 0.5208, 0.9905], ["S", 0.6605, 0.5207, 0.1078], ["W", 0.9935, 0.3541, 0.049], ["S", 0.6622, 0.0206, 0.9912], ["S", 0.6606, 0.0209, 0.1081], ["O", 0.5016, 0.6958, 0.8736], ["Al", 0.1373, 0.9327, 0.256], ["Al", 0.8719, 0.297, 0.649], ["O", 0.849, 0.2836, 0.2947], ["O", 0.1294, 0.5106, 0.5236], ["Nb", 0.526, 0.5436, 0.3027], ["O", 0.1323, 0.3156, 0.7767], ["O", 0.0478, 0.4374, 0.4078], ["O", 0.4006, 0.3353, 0.2762], ["O", 0.9292, 0.1858, 0.6212], ["Nb", 0.9851, 0.8542, 0.4076], ["O", 0.4994, 0.4564, 0.7224], ["O", 0.9451, 0.9576, 0.5689], ["O", 0.9611, 0.6888, 0.55], ["O", 0.314, 0.049, 0.8422], ["O", 0.1048, 0.2222, 0.5127], ["O", 0.2754, 0.1768, 0.7725], ["O", 0.477, 0.8329, 0.7916], ["Nb", 0.1965, 0.9734, 0.7876], ["O", 0.6066, 0.4508, 0.3322], ["O", 0.8064, 0.0018, 0.4941], ["O", 0.8173, 0.862, 0.6657], ["Nb", 0.8619, 0.714, 0.282], ["O", 0.3743, 0.344, 0.5559], ["Nb", 0.2134, 0.7978, 0.3515], ["O", 0.0269, 0.9491, 0.4685], ["Al", 0.0828, 0.9612, 0.6058], ["O", 0.3892, 0.7729, 0.6982], ["O", 0.4742, 0.1596, 0.3784], ["Al", 0.9786, 0.0403, 0.5098], ["O", 0.0833, 0.2761, 0.3283], ["Nb", 0.537, 0.5466, 0.5724], ["Al", 0.9409, 0.511, 0.4146], ["O", 0.5273, 0.1322, 0.5519], ["O", 0.6049, 0.726, 0.7238], ["O", 0.5311, 0.041, 0.9006], ["Al", 0.7247, 0.4273, 0.7218], ["O", 0.6864, 0.9496, 0.6143], ["O", 0.3479, 0.5725, 0.7752], ["O", 0.2117, 0.8095, 0.7993], ["O", 0.7996, 0.414, 0.3753], ["Nb", 0.5412, 0.6914, 0.8123], ["O", 0.992, 0.0039, 0.3733], ["O", 0.1475, 0.6836, 0.7078], ["O", 0.8491, 0.7453, 0.3477], ["O", 0.6922, 0.7168, 0.5394], ["Al", 0.6102, 0.5984, 0.6819], ["O", 0.3274, 0.5203, 0.3952], ["O", 0.6923, 0.1941, 0.6265], ["Al", 0.875, 0.0055, 0.6226], ["O", 0.2713, 0.3143, 0.6889], ["O", 0.0236, 0.9321, 0.8381], ["Al", 0.9143, 0.7888, 0.6926], ["O", 0.5714, 0.2254, 0.2823], ["Al", 0.4946, 0.126, 0.8549], ["O", 0.2832, 0.2137, 0.3725], ["O", 0.8449, 0.3703, 0.7074], ["Al", 0.6304, 0.4698, 0.8239], ["O", 0.9754, 0.8565, 0.7537], ["O", 0.4576, 0.9695, 0.6398], ["O", 0.9475, 0.4552, 0.6107], ["O", 0.0374, 0.694, 0.3986], ["O", 0.2609, 0.9624, 0.2117], ["Nb", 0.3802, 0.1635, 0.5482], ["O", 0.3532, 0.1594, 0.4791], ["Nb", 0.6375, 0.8413, 0.5057], ["O", 0.3966, 0.1812, 0.6288], ["O", 0.5464, 0.6678, 0.6306], ["Nb", 0.1688, 0.459, 0.3561], ["Nb", 0.746, 0.3714, 0.3103], ["O", 0.0926, 0.5316, 0.7856], ["O", 0.4659, 0.4612, 0.8164], ["O", 0.9563, 0.8659, 0.2394], ["Al", 0.4572, 0.702, 0.3923], ["Al", 0.3273, 0.1218, 0.4165], ["Nb", 0.2536, 0.8371, 0.6676], ["O", 0.8419, 0.1888, 0.7893], ["O", 0.1552, 0.6067, 0.3253], ["O", 0.6686, 0.0036, 0.7175], ["Al", 0.1231, 0.144, 0.34], ["O", 0.3629, 0.7912, 0.3814], ["Nb", 0.592, 0.8482, 0.6771], ["Nb", 0.2755, 0.6988, 0.7643], ["O", 0.0604, 0.8288, 0.65], ["Nb", 0.2194, 0.3995, 0.5402], ["O", 0.2137, 0.7258, 0.6041], ["Nb", 0.4003, 0.1616, 0.3163], ["O", 0.667, 0.6473, 0.2568], ["O", 0.558, 0.6917, 0.3444], ["O", 0.2738, 0.9662, 0.7197], ["O", 0.5691, 0.3169, 0.8691], ["O", 0.7771, 0.6046, 0.6969], ["O", 0.585, 0.1207, 0.8], ["O", 0.1891, 0.0883, 0.2903], ["O", 0.5565, 0.7688, 0.446], ["Al", 0.5918, 0.0321, 0.5867], ["O", 0.2178, 0.9972, 0.5643], ["O", 0.7216, 0.662, 0.8219], ["Nb", 0.9777, 0.3494, 0.7583], ["O", 0.7166, 0.4142, 0.7859], ["Al", 0.5324, 0.1554, 0.6542], ["O", 0.0735, 0.0802, 0.6462], ["O", 0.5605, 0.4578, 0.6316], ["O", 0.0315, 0.3276, 0.6928], ["Nb", 0.3167, 0.3631, 0.7628], ["O", 0.8124, 0.7068, 0.4471], ["O", 0.189, 0.3896, 0.6056], ["Al", 0.4347, 0.3203, 0.6719], ["Al", 0.1086, 0.2537, 0.6535], ["Al", 0.6734, 0.0162, 0.7844], ["O", 0.5641, 0.2771, 0.7006], ["O", 0.8748, 0.4998, 0.4757], ["O", 0.7334, 0.8957, 0.8059], ["O", 0.5322, 0.9023, 0.5377], ["O", 0.1989, 0.9424, 0.3984], ["O", 0.8427, 0.5315, 0.2697], ["O", 0.4073, 0.5768, 0.5347], ["Nb", 0.8067, 0.6076, 0.5034], ["Al", 0.858, 0.836, 0.8044], ["O", 0.3252, 0.5178, 0.2895], ["O", 0.3316, 0.9619, 0.3107], ["Nb", 0.0609, 0.5933, 0.5691], ["O", 0.0764, 0.7866, 0.2982], ["O", 0.6396, 0.4701, 0.533], ["H", 0.3117, 0.3124, 0.2613], ["H", 0.3279, 0.602, 0.2771], ["H", 0.2546, 0.993, 0.1789], ["H", 0.9173, 0.2557, 0.3041], ["H", 0.4934, 0.9409, 0.899], ["H", 0.6447, 0.2192, 0.7889], ["H", 0.0446, 0.9621, 0.8724], ["H", 0.534, 0.3279, 0.901]]}, "definitions": "The barrier for holes is the channel's valence edge less the insulator's, and that for electrons is the insulator's conduction edge less the channel's. By our own rule, the glass's valence edge passes over one filled level for every 20 anions, which in oxides usually puts it 0.2 to 0.7 eV under the highest, and with nitrogen can put it further. Its conduction edge passes over up to as many empty levels that are spread over fewer than ten atoms.", "run_times": ["r²SCAN and HSE06 on the channel in our DFT code, 2 runs (3 to 12 atoms): 22 to 28 s each on 16 vCPUs (AMD EPYC, Intel Xeon).", "melt, quench and vibrations of the glass with PET-MAD, 6 runs (108 atoms): 1,263 to 2,820 s each on 4 vCPUs (AMD EPYC, Intel Xeon).", "r²SCAN relaxation of the glass in our DFT code, 6 runs (108 atoms): 169 to 514 s each on 16 vCPUs (AMD EPYC, Intel Xeon).", "levels of the glass in our DFT code, once with HSE06 and twice with dielectric-dependent PBE0, 6 runs (108 atoms): 266 to 486 s each on 16 vCPUs (AMD EPYC, Intel Xeon).", "melt and quench of the film with PET-MAD, 16 runs (132 atoms): 2,175 to 5,385 s each on 4 vCPUs (AMD EPYC).", "relaxation of the sheet on the film with PET-MAD and D3, 16 runs (168 atoms): 297 to 723 s each on 4 vCPUs (AMD EPYC, Intel Xeon).", "r²SCAN+rVV10 relaxation of the stack in our DFT code, 16 runs (168 atoms): 68 to 136 s each on 16 vCPUs (AMD EPYC, Intel Xeon)."]}